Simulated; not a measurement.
{"formula": "BaTa2O6", "space_group": "Pbam", "property": "surface energy and band edges", "of": {"face": "(0 1 0)", "termination": "half a plane of Ba, with O at 0.38 Å beneath it as cut"}, "method": {"name": "r²SCAN on a slab, with HSE06 for the band edges that are marked so", "program": "dft", "known_error": "In our tests on ten faces, ionisation energies were on average 0.4 eV off in HSE06 and 0.8 in r²SCAN, and up to 1.1 and 1.7 too low (MgO), and seven faces' affinities 0.3 and 0.4 eV off on average, and up to 0.9 and 1.2; the surface energy is untested."}, "notes": ["The cut leaves half of one plane on each side, and a face that ends in a whole plane can have very different values.", "The cut breaks 20.9 Ba–O (2.72 to 2.99 Å) and 8.4 Ta–O (2.13 Å) bonds per nm², for the two new faces together.", "The slab is bare and stoichiometric. A learned potential (PET-OMat) chose its cut and starting positions, from which r²SCAN relaxed it, with its middle held. A reconstruction may have been missed.", "The values leave out spin–orbit coupling.", "The remaining notes are on the crystal's structure and ground state.", "In a wide-gap oxide of Ti, V, Nb, Ta, Mo or W, the gap in r²SCAN is typically 0 to 15% below the measured edge of absorption, by our tests."], "caution": "Some of these results are doubtful; see the notes after them.", "values": {"surface_energy_J_per_m2": 0.91, "ionisation_energy_eV": 5.95, "electron_affinity_eV": 2.48, "ionisation_energy_hse06_eV": 6.71, "electron_affinity_hse06_eV": 2.24, "gap_at_face_eV": 3.47, "tensile_surface_stress_averaged_over_directions_N_per_m": -0.6, "outer_atoms_move_out_from_slab_middle_A": {"Ba": -0.58}}, "structure": {"cell": {"a": 6.097, "b": 10.448, "c": 3.916}, "sites": [["Ba", "2a", 0, 0, 0], ["Ta", "4h", 0.0514, 0.3502, 0.5], ["O", "4g", 0.0862, 0.3473, 0], ["O", "4h", 0.1185, 0.8027, 0.5], ["O", "4h", 0.1959, 0.5359, 0.5]], "relaxed_in": "r²SCAN", "starting_structure": "a guess, made by putting other elements into another crystal's structure, and relaxing or resizing it with learned potentials", "slab": {"atoms": 72, "thickness_A": 20.9, "surface_cell": {"a": 7.25, "b": 7.25, "gamma": 65.4}}}, "ground_state": {"method": "r²SCAN", "program": "dft", "energy_above_hull_meV_per_atom": 0, "magnetic_order": "none"}, "notes_on_the_results": {"notes": ["The surface stress isn't converged with thickness: a thinner slab gives -1.1 N/m."]}, "run_times": {"this_property": ["The learned potential PET-OMat, first guess at the structure, which DFT may not use (18 atoms): 11 s on 4 vCPUs (Intel Xeon).", "The learned potential PET-OMat, screening and relaxations of candidate slabs, 3 runs (at most 128 atoms): from 73 s (1 face) to 9.8 min (13 faces) on 16 vCPUs (Intel Xeon), summing to 13 min.", "r²SCAN relaxation in a fixed cell, 6 runs (cell with vacuum): from 19 s (36 atoms, 9 k-points, 6 steps) to 81 s (108 atoms, 6 k-points, 7 steps) on 16 vCPUs (AMD EPYC), summing to 4.0 min.", "r²SCAN single point, 8 runs: from 13 s (18 atoms, 48 k-points) to 42 s (36 atoms, 12 k-points, cell with vacuum) on 4 vCPUs (AMD EPYC), summing to 3.2 min.", "r²SCAN single point, 4 runs (cell with vacuum): from 14 s (72 atoms, 9 k-points) to 42 s (108 atoms, 6 k-points) on 16 vCPUs (AMD EPYC), summing to 98 s.", "r²SCAN single point with band energies, 3 runs (cell with vacuum): from 33 s (72 atoms, 9 k-points, bands at 13 k-points) to 66 s (108 atoms, 6 k-points, bands at 14 k-points) on 16 vCPUs (AMD EPYC), summing to 2.4 min.", "r²SCAN single point with band energies, 2 runs (18 atoms, 30 k-points, bands at 1 k-point): 8 s each on 4 vCPUs (AMD EPYC).", "HSE06 single point with band energies (18 atoms, 30 k-points, bands at 2 k-points): 12 s on 16 vCPUs (AMD EPYC).", "HSE06 single point, 3 runs (cell with vacuum): from 3.9 min (36 atoms, 4 k-points) to 41 min (72 atoms, 2 k-points) on 16 vCPUs, summing to 52 min.", "Together these used 20 vCPU-hours.", "These runs were for 3 cuts of its faces together."]}}